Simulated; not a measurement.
{"formula": "LiYbS2", "space_group": "R-3m", "property": "relaxed structure and formation energy", "method": {"name": "r²SCAN", "program": "our DFT code", "known_error": "On compounds other than oxides and halides in our tests, it missed measured formation enthalpies by 0.06 eV per atom and volumes by 1.6% on average."}, "notes": ["A learned potential took the relaxation's first steps, and DFT finished it. No distortion of lower symmetry was looked for, except any that an order of spins or orbitals brings, so the crystal may be unstable against one.", "The values with spin–orbit coupling rest on a further run, with no atom moved and the spins started along c. All the others leave it out. In our tests on six compounds, our DFT code and VASP differed by 0.01 eV per atom on average in the coupling's effect on the formation energy.", "The hull is built from a list of measured and predicted phases of these elements, in the same method. Most of those were relaxed by a learned potential and then loosely by DFT, which in a few left the potential's cell as it was.", "The states at the Fermi level are averaged over about 0.1 eV.", "The formation energy is relative to bcc Li, fcc Yb and orthorhombic S₈.", "r²SCAN binds trivalent Yb too weakly, by about 0.6 eV for each Yb atom beyond its usual error, and divalent YbCl₂ by 0.4, in our tests against measurement. It also puts Yb's filled 4f levels too high, which narrows the gap of a compound of divalent Yb or closes it.", "r²SCAN can give a metal moments that are too large, or that the real one lacks, and can choose the wrong order."], "caution": "Some of these results are doubtful; see the notes after them.", "structure": {"cell": {"a": 3.878, "c": 18.126}, "sites": [["Li", "3a", 0, 0, 0], ["Yb", "3b", 0, 0, 0.5], ["S", "6c", 0, 0, 0.2491]], "relaxed_in": "r²SCAN", "before_relaxation": {"source": "a calculated one from the Materials Project", "space_group": "R-3m", "cell": {"a": 3.983, "c": 17.635}, "sites": [["Li", "3a", 0, 0, 0], ["Yb", "3b", 0, 0, 0.5], ["S", "6c", 0, 0, 0.2548]]}}, "values": {"formation_energy_eV_per_atom": -1.891, "energy_above_hull_meV_per_atom": 36, "cohesive_energy_eV_per_atom": 4.27, "band_gap_eV": 0.0, "states_at_fermi_level_per_eV_per_atom": 0.44, "unenhanced_sommerfeld_coefficient_mJ_per_K2_per_mol_of_atoms": 1.03, "density_g_per_cm3": 5.15, "volume_Å3_per_atom": 19.67, "magnetic_order": "antiferromagnetic", "kind_of_order_is_decided_in_this_method": true, "net_moment_μB_per_formula_unit": 0.0, "formation_energy_with_spin_orbit_eV_per_atom": -1.916, "band_gap_with_spin_orbit_eV": 0.0, "states_at_fermi_level_with_spin_orbit_per_eV_per_atom": 0.5, "dimensions_of_bonding": 3, "is_polar": false, "nearest_neighbours_Å": {"Yb–S": 2.69, "Li–S": 2.71}, "neighbours": {"Li": "6 S at 2.71 Å [LiS₆ octahedron]", "Yb": "6 S at 2.69 Å [YbS₆ octahedron]", "S": "3 Yb at 2.69 Å and 3 Li at 2.71 Å"}, "shortest_distances_of_other_pairs_Å": {"Li–Yb": 3.76, "Li–Li": 3.88, "Yb–Yb": 3.88}, "lowest_mixture_of_other_formulas": [{"formula": "Li3Yb5S8", "space_group": "R-3m", "share_of_atoms": 0.8, "formation_energy_eV_per_atom": -2.126, "structure_is_by_analogy": true}, {"formula": "Li2S", "space_group": "Fm-3m", "share_of_atoms": 0.15, "formation_energy_eV_per_atom": -1.511, "structure_is_from": "the Materials Project"}, {"formula": "S", "share_of_atoms": 0.05}], "energy_above_that_mixture_meV_per_atom": 36}, "notes_on_the_results": {"notes": ["Through its 6 S, Li shares edges with 6 Li and 6 Yb, and corners with 6 Yb. Through its 6 S, Yb shares edges with 6 Li and 6 Yb, and corners with 6 Li.", "Another structure of this formula, one built by analogy with a form of LiErS₂, in space group I4_1/amd, lies 18 meV per atom above the crystal.", "The relaxed crystal is itself among the listed phases, one from the Materials Project, and the Materials Project or the COD lists a sample in its space group.", "With an open 4f shell on Yb, the crystal may really have a gap: in our tests r²SCAN left none in NaYbS₂, to which HSE06 gave 2.2 eV."]}, "run_times": {"relaxation_and_ground_state": ["Our DFT code, r²SCAN single point, 10 runs: from 6 s (4 atoms, 675 k-points, light settings) to 53 s (8 atoms, 392 k-points, spin-polarised, light settings) on 4 vCPUs (AMD EPYC), summing to 2.9 min.", "Our DFT code, r²SCAN single point, 7 runs (spin-polarised): from 18 s (8 atoms, 128 k-points, light settings) to 69 s (8 atoms, 1,568 k-points) on 16 vCPUs, summing to 3.8 min.", "Our DFT code, r²SCAN relaxation (4 atoms, 500 k-points, spin-polarised, 6 steps): 67 s on 4 vCPUs (AMD EPYC).", "Our DFT code, r²SCAN relaxation, 3 runs (spin-polarised, 4 steps): from 56 s (4 atoms, 3,136 k-points) to 5.1 min (8 atoms, 1,568 k-points) on 16 vCPUs, summing to 7.1 min.", "Our DFT code, r²SCAN single point with band energies (8 atoms, 1,568 k-points, bands at 424 k-points, spin-polarised): 71 s on 16 vCPUs (AMD EPYC).", "Our DFT code, r²SCAN single point with density of states (8 atoms, 128 k-points, 1,024-point k-mesh for the density of states, spin-polarised): 17 s on 16 vCPUs (AMD EPYC).", "Our DFT code, r²SCAN+SOC single point with density of states (8 atoms, 128 k-points, 1,024-point k-mesh for the density of states): 2.3 min on 16 vCPUs (AMD EPYC).", "Together these used 4.2 vCPU-hours."]}}